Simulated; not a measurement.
{"formula": "ZrRhIrZn", "space_group": "F-43m", "property": "Bader charges", "method": {"name": "r²SCAN, with Bader's analysis of the density", "program": "our DFT code", "known_error": "In our tests on over 100 crystals, our DFT code's and VASP's mean charges of an element differed by 0.01 e in the median, and by about 0.3 e at most, in perchlorates, where our DFT code's match a calculation with all the electrons."}, "notes": ["A Bader charge is not an oxidation state: in a salt it's usually smaller, and in an alloy it also counts how the atoms share the space.", "Our own script averages the atoms' charges, and gives any maximum of the density on a bond between two like atoms of a non-metal or metalloid to those atoms.", "Electrons between the atoms, as in an electride, count as an atom's unless the density has a maximum there.", "The values leave out spin–orbit coupling."], "values": {"mean_charges_e": {"Zr": 1.77, "Rh": -0.78, "Ir": -1.35, "Zn": 0.36}, "mean_basin_volumes_Å3": {"Zr": 11.8, "Rh": 17.8, "Ir": 21.0, "Zn": 11.5}}, "structure": {"cell": {"a": 6.283}, "sites": [["Zr", "4a", 0, 0, 0], ["Rh", "4c", 0.25, 0.25, 0.25], ["Ir", "4d", 0.75, 0.75, 0.75], ["Zn", "4b", 0.5, 0.5, 0.5]], "relaxed_in": "r²SCAN", "starting_structure": "a calculated one from the Open Quantum Materials Database"}, "ground_state": {"method": "r²SCAN", "program": "our DFT code", "energy_above_hull_meV_per_atom": 0, "magnetic_order": "none"}, "run_times": {"this_property": ["Our DFT code, r²SCAN single point with Bader charges (4 atoms, 15×15×15 k-mesh): 8 s on 4 vCPUs (AMD EPYC)."]}}